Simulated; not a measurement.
{"formula": "MnCN2", "space_group": "R-3m", "property": "magnetic ordering temperature, exchange couplings and magnons", "method": {"name": "r²SCAN linear response, with a classical Monte Carlo", "program": "The DFT code and UppASD 6.0.2"}, "notes": ["The spins are turned slightly, with all the electrons free to relax, and the energy is mapped on E = −Σ J e·e over pairs of unit vectors, so a positive J favours parallel spins.", "The magnons are from linear spin-wave theory without anisotropy.", "The Curie–Weiss temperature is much rougher than an ordering temperature, and can have the wrong sign where couplings compete.", "A coupling's neighbours are the number of such pairs that an atom of its first site has, on average.", "With the same couplings, quantum spins S would have mean-field and Curie–Weiss temperatures (S + 1)/S times as large as these classical ones.", "The remaining notes are on the crystal's structure and ground state.", "A real form can lie above another if it is made at high pressure or temperature. DFT can also misrank two forms, as r²SCAN puts rutile above anatase, and hcp Co above bcc.", "r²SCAN can choose the wrong magnetic order, or give one to a crystal that really has none."], "caution": "Some of these results are doubtful; see the notes after them.", "structure": {"cell": {"a": 3.325, "c": 14.279}, "sites": [["Mn", "3a", 0, 0, 0], ["C", "3b", 0, 0, 0.5], ["N", "6c", 0, 0, 0.4139]], "relaxed_in": "r²SCAN", "starting_structure": "a measured one from the Crystallography Open Database"}, "values": {"neel_temperature_K": 74, "mean_field_temperature_K": 113, "curie_weiss_temperature_K": -335, "model_keeps_the_order": true, "magnon_bandwidth_meV": 23, "fastest_magnon_speed_km_per_s": 17, "slowest_magnon_speed_km_per_s": 3.3, "mean_spins_with_what_they_induce_μB": {"Mn": 4.93}, "chief_couplings": [{"pair": "Mn–Mn", "distance_Å": 3.32, "neighbours": 6, "spins": "parallel", "J_meV": -4.41}, {"pair": "Mn–Mn", "distance_Å": 5.13, "neighbours": 6, "spins": "opposed", "J_meV": -5.76}, {"pair": "Mn–Mn", "distance_Å": 6.11, "neighbours": 6, "spins": "opposed", "J_meV": -3.97}, {"pair": "Mn–Mn", "distance_Å": 6.65, "neighbours": 6, "spins": "parallel", "J_meV": -0.28}]}, "ground_state": {"method": "r²SCAN", "program": "dft", "energy_above_hull_meV_per_atom": 6, "magnetic_order": "antiferromagnetic"}, "notes_on_the_results": {"notes": ["In this calculation it is an insulator.", "All of one atom's couplings add up to: Mn +29.3 meV. In such a sum each counts as positive where it favours this order. The model fades them out between 7 and 14 Å, and each sum is of the faded ones, though the chief couplings are given whole. In the model, parallel spins lie 58 meV per spin above this order, with the structure held.", "In the model this order is stable against every small turn, so no spiral, canting or other order lies lower.", "Couplings that oppose this order cancel 50% of those that favour it. The Monte Carlo's figure is sensitive to errors in that share.", "The response is on a k-mesh of 196 points, with a smearing of 0.05 eV.", "For Cr, Mn, Fe and Ni, r²SCAN's couplings are usually too strong (judging by Alaei et al., arXiv:2504.15764). Classical spins order too low, which partly hides that in the temperature.", "The remaining notes are on the crystal's structure and ground state.", "The crystal lies 6 meV per atom above another structure of this formula, one from our own calculations in space group P6_3/mmc.", "Without a U, the gap in r²SCAN of a compound with moments on an open d shell can be several times too narrow."]}, "run_times": {"this_property": ["r²SCAN single point (8 atoms, 169 k-points, spin-polarised, light settings): 3 s on 4 vCPUs (AMD EPYC).", "r²SCAN single point with exchange couplings (8 atoms, 196 k-points, spin-polarised): 5.9 min on 4 vCPUs (Intel Xeon).", "UppASD, classical Heisenberg Monte Carlo temperature scan with the model's ground state and spin waves (2 spins and 240 couplings per cell, supercells of some thousands of spins): 2.8 min on 2 vCPUs (AMD EPYC).", "Together these used 29 vCPU-minutes."]}}